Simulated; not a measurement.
{"material": "amorphous SiO₂/largely crystalline HfO₂ with an oxide layer of 75% Ti and 25% Pm", "family": "dipole layers between amorphous silica and largely crystalline hafnia", "design": {"dopant": "Ti", "codopant": "Pm", "share": 25}, "added_cations_1e14_per_cm2": {"Pm": 1.81, "Ti": 5.44}, "method": "Learned potentials made this structure. NEP89 quenched the two films, and PET-MAD relaxed them, and then, with every mass set to 25 u, melted the middle of the stack at 5000 K, held it at 3200 K for 4.5 ps, cooled it to 1400 K in 9 ps and then to 100 K, and relaxed it. r²SCAN in our DFT code at 500 eV (PAW, Γ point, dipole correction) then relaxed it for up to 12 steps, towards 0.12 eV/Å. Atoms tagged 0 stayed where the potentials put them, and those tagged 2 moved as one body. The undoped stacks' and crystalline oxides' values were calculated beforehand in our DFT code, with the same PAW files. A threshold shift is the vacuum step of a blank, which is the same stack with a layer of HfO₂, less this stack's. The learned potential is poor for open 4f shells, so it melted La in place of Pm, and only the DFT relaxation tells the two apart. There Pm is trivalent, with its 4f electrons held in the core, so their levels are left out of the gap.", "check_against_measurements": "This method missed its check: for six elements, differences between mean shifts were 0.32 V off, where 0.25 was allowed and predicting no change gives 0.44. That supports a large change's direction, and not its size. The other quantities are unchecked. No measured shift was compared for Pm. Measured with Ti alone, in other stacks: about +0.25 V for 1 nm of its oxide (Maeng et al., Applied Physics Letters 96, 082905, 2010).", "limits": "There is no silicon channel, gate metal or fixed charge, and the layer was put at the interface by hand. The potentials have no explicit long-range electrostatics. PET-MAD's energies favour large dipoles more than r²SCAN's do, so it probably exaggerates differences between layers. The slab's free faces can set its gap. The melt's height is fixed by an assumed volume for each oxide, which the added thickness mostly repeats.", "note": "This is one small glass. Its step scatters from glass to glass by 0.6 to 1.2 V, depending on the layer, so only the mean of many is a prediction. A state's shares are as our DFT code divides it among the atoms, and another division would give other shares.", "caution": "Some of these results are doubtful; see the notes after them.", "zero_of_the_shifts": "The blank only adds HfO₂ to HfO₂, which should shift nothing, yet its vacuum step lies 0.26 ± 0.05 V from that of the stack with no layer, for an unknown cause. So the zero of these shifts is unsure by about that much, and those from the blank were mostly more negative than the measured ones. This layer's mean shift is negative from the blank and positive from the stack with no layer, so the calculation doesn't show which way it moves a threshold.", "threshold_shift_of_all_cells_V": {"mean": -0.133, "standard_error": 0.073, "cells": 127, "mean_from_the_stack_with_no_layer": 0.135}, "r2SCAN": {"vacuum_step_hafnia_less_silica_eV": -2.13, "slab_gap_eV": 2.894, "highest_filled_state_shares": {"O": 0.94, "Si": 0.0, "Hf": 0.05, "Pm": 0.0, "Ti": 0.0}, "lowest_empty_state_shares": {"O": 0.22, "Si": 0.0, "Hf": 0.05, "Pm": 0.0, "Ti": 0.73}, "threshold_shift_V": 1.363, "largest_force_left_eV_per_angstrom": 0.109, "dopants": {"Pm": {"effective_coordination_number": 6.39, "oxygen_bond_angstrom": 2.447, "share_of_its_oxygens_on_Si": 0.23, "share_of_its_oxygens_on_Hf": 0.69}, "Ti": {"effective_coordination_number": 4.6, "oxygen_bond_angstrom": 1.883, "share_of_its_oxygens_on_Si": 0.26, "share_of_its_oxygens_on_Hf": 0.61}}, "Si_O_Si_bridges": 43, "oxygens_on_one_Si": 10, "O_O_bonds": 0}, "structure_from_the_learned_potentials": {"cell_angstrom": [10.5, 10.5, 29.0], "elements": "O Si Si O O Si Si O O Si O O O O O O Si Si O O O O O Si O O O O O Si O O Si Si Si O O O O O Si O Si O O Si O Si O O O O O O Si Si Si O Si O Si O O O O O Si Si Si O O O O O Hf O O O O O Hf O Hf O Hf O O O O Hf O O O O O Hf O Hf Hf O Hf O O Hf Hf O O O O Hf O O Hf O O Hf Hf O Hf Hf O Hf Hf O O O Hf O O O O Hf O Hf O O Hf Hf O O O O O O O Pm O O O Ti O O Ti O Ti Ti O O O Pm Ti O Ti O O O O", "tags": "10001001011011011111001100001111101001110010110010011001110010110010011122221221212122121122222112222121121211221221121211111121211221122211111111111111111111111111111", "positions_angstrom": [[0.085, 5.425, 12.202], [0.858, 0.258, 6.551], [0.683, 7.931, 6.203], [0.767, 7.976, 7.834], [7.965, 1.776, 13.412], [5.648, 7.048, 6.458], [1.409, 3.101, 6.616], [5.105, 6.7, 12.836], [6.904, 7.275, 5.406], [3.924, 1.424, 12.168], [3.125, 6.902, 18.026], [8.52, 2.298, 8.079], [4.519, 0.817, 10.788], [6.672, 0.034, 11.839], [2.857, 6.079, 7.923], [4.737, 0.974, 13.512], [1.475, 5.413, 11.391], [7.93, 1.017, 11.986], [10.042, 8.03, 12.489], [2.422, 8.601, 9.373], [10.346, 3.455, 6.358], [1.143, 9.414, 5.669], [0.657, 1.875, 10.712], [9.483, 9.031, 11.349], [4.306, 6.373, 5.802], [8.108, 4.556, 6.857], [7.948, 8.412, 7.49], [8.141, 2.042, 5.606], [8.259, 8.298, 10.606], [8.227, 3.022, 9.493], [8.209, 6.169, 12.061], [1.288, 6.559, 10.243], [4.916, 7.173, 11.292], [8.178, 8.204, 5.87], [5.537, 10.058, 10.811], [1.36, 10.481, 8.074], [1.685, 6.778, 5.676], [2.416, 0.901, 12.319], [6.196, 9.666, 9.402], [2.629, 5.576, 12.539], [8.206, 0.493, 6.159], [6.148, 6.028, 7.606], [9.602, 6.491, 12.868], [6.993, 0.261, 7.254], [4.126, 3.037, 12.247], [4.786, 0.135, 14.9], [1.627, 2.932, 8.203], [8.802, 3.104, 6.682], [10.461, 9.405, 10.137], [5.395, 8.51, 7.187], [6.852, 3.969, 9.108], [9.738, 3.709, 9.634], [3.805, 6.571, 10.311], [9.749, 0.4, 6.674], [2.838, 5.842, 6.329], [0.801, 3.13, 9.658], [7.804, 6.752, 10.584], [6.224, 6.705, 10.488], [6.639, 9.308, 7.923], [1.596, 1.596, 5.983], [1.092, 1.844, 12.31], [2.412, 4.269, 6.044], [4.778, 8.778, 11.404], [7.899, 2.091, 10.756], [9.667, 7.594, 5.68], [8.064, 9.692, 5.164], [2.584, 6.977, 9.327], [0.899, 9.18, 8.924], [7.376, 5.182, 8.174], [8.318, 6.064, 9.199], [0.37, 1.652, 16.266], [1.77, 4.168, 10.398], [4.524, 6.572, 22.024], [4.194, 8.322, 23.835], [3.046, 10.072, 23.409], [7.003, 4.822, 23.789], [0.668, 3.251, 18.204], [9.448, 8.325, 23.832], [7.046, 10.076, 21.829], [9.594, 6.324, 14.483], [0.382, 1.323, 22.303], [1.221, 8.008, 16.261], [5.639, 4.822, 22.31], [8.753, 10.287, 18.362], [3.049, 3.072, 23.407], [1.751, 4.828, 23.785], [4.537, 4.618, 14.623], [7.052, 6.566, 21.827], [6.228, 10.08, 17.836], [7.115, 9.865, 19.646], [4.522, 3.072, 22.016], [4.52, 10.075, 22.024], [9.773, 6.576, 22.019], [1.75, 1.323, 23.775], [9.447, 4.828, 23.836], [2.239, 10.012, 19.726], [5.904, 8.323, 20.162], [8.302, 6.573, 23.412], [5.637, 1.325, 22.314], [9.445, 1.318, 23.831], [8.3, 3.074, 23.417], [9.079, 10.081, 15.349], [1.796, 3.076, 21.823], [2.103, 3.045, 19.689], [0.257, 6.283, 16.149], [7.052, 3.073, 21.831], [8.792, 2.72, 18.918], [9.772, 3.077, 22.027], [0.801, 10.053, 18.227], [10.146, 1.343, 18.201], [9.766, 10.073, 22.014], [7.006, 8.322, 23.781], [6.991, 3.218, 19.644], [1.796, 10.07, 21.822], [1.801, 6.572, 21.822], [4.675, 1.192, 18.129], [6.969, 6.596, 19.758], [4.191, 1.327, 23.835], [3.104, 8.408, 16.636], [3.049, 6.572, 23.41], [1.488, 3.327, 12.809], [7.495, 9.348, 16.249], [2.043, 6.643, 19.719], [8.902, 7.754, 16.873], [0.573, 4.758, 20.213], [3.073, 8.312, 20.152], [0.387, 4.827, 22.308], [5.841, 4.871, 20.167], [1.753, 8.325, 23.779], [6.547, 6.212, 17.798], [0.578, 8.316, 20.173], [8.3, 10.072, 23.411], [7.003, 1.327, 23.79], [10.014, 8.49, 18.461], [3.063, 4.803, 19.566], [4.193, 4.818, 23.83], [0.386, 8.326, 22.304], [5.635, 8.324, 22.311], [0.34, 6.47, 18.34], [3.461, 9.973, 17.946], [8.348, 5.041, 19.699], [6.166, 1.257, 19.995], [8.273, 2.154, 15.977], [0.659, 1.373, 20.056], [6.834, 7.594, 15.407], [4.292, 5.012, 17.505], [1.584, 4.828, 16.108], [5.814, 2.998, 18.038], [9.206, 5.107, 16.999], [3.09, 4.002, 13.407], [4.278, 6.928, 15.799], [0.094, 1.345, 13.457], [9.42, 1.267, 14.876], [4.775, 1.278, 16.089], [9.857, 4.608, 18.774], [5.406, 6.286, 14.551], [3.094, 2.733, 17.692], [3.703, 9.503, 15.076], [8.359, 8.122, 19.602], [6.4, 2.753, 14.902], [7.716, 6.213, 16.378], [2.746, 2.756, 14.916], [1.769, 2.966, 16.319], [9.146, 10.47, 11.926], [6.342, 10.203, 14.933], [6.883, 5.098, 15.211], [3.338, 1.326, 19.79]]}, "structure_after_r2SCAN": {"cell_angstrom": [10.5, 10.5, 29.0], "elements": "O Si Si O O Si Si O O Si O O O O O O Si Si O O O O O Si O O O O O Si O O Si Si Si O O O O O Si O Si O O Si O Si O O O O O O Si Si Si O Si O Si O O O O O Si Si Si O O O O O Hf O O O O O Hf O Hf O Hf O O O O Hf O O O O O Hf O Hf Hf O Hf O O Hf Hf O O O O Hf O O Hf O O Hf Hf O Hf Hf O Hf Hf O O O Hf O O O O Hf O Hf O O Hf Hf O O O O O O O Pm O O O Ti O O Ti O Ti Ti O O O Pm Ti O Ti O O O O", "tags": "10001001011011011111001100001111101001110010110010011001110010110010011122221221212122121122222112222121121211221221121211111121211221122211111111111111111111111111111", "positions_angstrom": [[-0.004, 5.388, 12.126], [0.858, 0.258, 6.551], [0.683, 7.931, 6.203], [0.767, 7.976, 7.834], [7.916, 1.698, 13.449], [5.648, 7.048, 6.458], [1.409, 3.101, 6.616], [5.093, 6.488, 12.652], [6.904, 7.275, 5.406], [3.929, 1.502, 12.025], [2.944, 6.777, 17.646], [8.52, 2.298, 8.079], [4.523, 0.836, 10.674], [6.622, 0.026, 11.806], [2.857, 6.079, 7.923], [4.796, 1.08, 13.344], [1.418, 5.407, 11.37], [7.873, 1.0, 11.968], [9.961, 7.982, 12.479], [2.422, 8.591, 9.37], [10.346, 3.455, 6.358], [1.143, 9.414, 5.669], [0.639, 1.857, 10.646], [9.476, 9.012, 11.327], [4.306, 6.373, 5.802], [8.108, 4.556, 6.857], [7.948, 8.412, 7.49], [8.141, 2.042, 5.606], [8.29, 8.31, 10.51], [8.225, 3.027, 9.49], [8.106, 6.165, 11.963], [1.255, 6.553, 10.222], [4.901, 7.164, 11.191], [8.178, 8.204, 5.87], [5.495, 10.045, 10.778], [1.36, 10.481, 8.074], [1.685, 6.778, 5.676], [2.447, 0.92, 12.208], [6.188, 9.637, 9.401], [2.522, 5.562, 12.571], [8.206, 0.493, 6.159], [6.148, 6.028, 7.606], [9.492, 6.437, 12.779], [6.993, 0.261, 7.254], [4.015, 3.12, 12.094], [4.703, 0.06, 14.606], [1.627, 2.932, 8.203], [8.802, 3.104, 6.682], [10.53, 9.408, 10.191], [5.395, 8.51, 7.187], [6.852, 3.969, 9.108], [9.73, 3.721, 9.629], [3.763, 6.529, 10.286], [9.749, 0.4, 6.674], [2.838, 5.842, 6.329], [0.786, 3.137, 9.631], [7.778, 6.789, 10.49], [6.203, 6.823, 10.324], [6.639, 9.308, 7.923], [1.596, 1.596, 5.983], [1.099, 1.813, 12.223], [2.412, 4.269, 6.044], [4.747, 8.762, 11.407], [7.903, 2.105, 10.772], [9.667, 7.594, 5.68], [8.064, 9.692, 5.164], [2.553, 6.968, 9.307], [0.899, 9.18, 8.924], [7.376, 5.182, 8.174], [8.341, 6.061, 9.157], [0.389, 1.353, 15.944], [1.752, 4.16, 10.397], [4.282, 6.382, 21.664], [3.952, 8.132, 23.475], [2.804, 9.882, 23.049], [6.761, 4.632, 23.429], [0.493, 3.034, 17.822], [9.205, 8.135, 23.472], [6.804, 9.886, 21.469], [9.422, 6.157, 14.377], [0.14, 1.132, 21.942], [1.182, 7.777, 15.715], [5.396, 4.632, 21.95], [8.567, 10.096, 18.164], [2.806, 2.882, 23.046], [1.509, 4.638, 23.425], [4.449, 4.437, 14.699], [6.81, 6.376, 21.467], [6.073, 9.782, 17.484], [6.894, 9.64, 19.311], [4.28, 2.882, 21.656], [4.278, 9.885, 21.664], [9.531, 6.386, 21.659], [1.507, 1.132, 23.415], [9.204, 4.638, 23.475], [1.989, 9.884, 19.361], [5.652, 8.112, 19.808], [8.06, 6.383, 23.052], [5.395, 1.135, 21.954], [9.202, 1.128, 23.47], [8.058, 2.884, 23.057], [8.989, 9.785, 14.999], [1.554, 2.886, 21.463], [1.89, 2.861, 19.342], [0.28, 6.066, 15.898], [6.81, 2.883, 21.471], [8.658, 2.58, 18.689], [9.53, 2.886, 21.667], [0.582, 9.83, 17.834], [9.881, 1.162, 17.748], [9.524, 9.883, 21.654], [6.763, 8.132, 23.421], [6.802, 3.071, 19.29], [1.554, 9.88, 21.462], [1.559, 6.382, 21.462], [4.496, 1.015, 17.868], [6.708, 6.396, 19.374], [3.949, 1.137, 23.475], [2.98, 8.308, 16.246], [2.806, 6.382, 23.05], [1.389, 3.296, 12.802], [7.362, 9.109, 15.913], [1.88, 6.492, 19.348], [8.727, 7.563, 16.626], [0.352, 4.553, 19.857], [2.842, 8.181, 19.782], [0.145, 4.637, 21.948], [5.593, 4.672, 19.804], [1.511, 8.134, 23.419], [6.38, 5.955, 17.403], [0.36, 8.132, 19.863], [8.058, 9.882, 23.051], [6.76, 1.137, 23.43], [9.776, 8.312, 18.212], [2.836, 4.638, 19.179], [3.951, 4.628, 23.47], [0.144, 8.136, 21.944], [5.392, 8.134, 21.95], [0.225, 6.353, 17.983], [3.284, 9.868, 17.62], [8.109, 4.869, 19.353], [5.932, 1.086, 19.592], [8.373, 1.652, 16.12], [0.449, 1.171, 19.692], [6.797, 7.334, 15.044], [4.077, 4.889, 17.143], [1.626, 4.612, 15.777], [5.766, 2.874, 17.587], [9.135, 4.87, 16.702], [3.024, 3.966, 13.372], [4.244, 6.895, 15.497], [0.102, 1.191, 13.306], [9.412, 0.968, 14.664], [4.789, 1.118, 15.864], [9.632, 4.325, 18.47], [5.38, 6.101, 14.356], [3.006, 2.569, 17.419], [3.516, 9.532, 14.75], [8.108, 7.9, 19.312], [6.468, 2.573, 15.107], [7.691, 5.975, 16.044], [2.763, 2.464, 14.685], [1.725, 2.718, 16.012], [9.068, 10.433, 11.902], [6.177, 9.91, 14.621], [6.883, 4.831, 14.88], [3.129, 1.162, 19.506]]}, "notes_on_the_results": {"known_limit": "Where our DFT code holds a lanthanide's 4f shell in the core, it uses pslibrary's PAW files with an added f projector. That projector was set by agreement with VASP, so a repeat in VASP isn't wholly independent. "}, "run_times": ["melt and quench of 2 cells with the learned potential PET-MAD, 64 runs (167 atoms): 2,032 to 8,424 s each on 4 vCPUs (AMD EPYC, Intel Xeon).", "r²SCAN relaxation in our DFT code, 128 runs (167 atoms): 123 to 1,285 s each on 16 vCPUs (AMD EPYC, Intel Xeon).", "HSE06 single point in our DFT code, 4 runs (167 atoms): 502 to 1,219 s each on 16 vCPUs (AMD EPYC, Intel Xeon)."]}